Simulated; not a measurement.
{"formula": "Na2ErBiS4", "space_group": "P2/m", "property": "relaxed structure and formation energy", "method": {"name": "r²SCAN", "program": "Our DFT code, and our DFT code for spin–orbit coupling", "known_error": "On compounds of trivalent lanthanides with 4f in the core in our tests, it missed measured volumes by 1.5% and five formation enthalpies by 0.1 eV per atom on average. Its competing phases and elements may have used any of our builds. Put on one zero, their energies agreed within 0.13 meV per atom in nine of ten, but about one magnetic run in fifty ended in another state."}, "notes": ["A learned potential took the relaxation's first steps, and DFT finished it. No distortion of lower symmetry was looked for, except any that an order of spins or orbitals brings, so the crystal may be unstable against one.", "The values with spin–orbit coupling rest on a further run, with no atom moved. All the others leave it out. In our tests on four compounds of Pb, formation energies lay 0.12 eV per atom below measured enthalpies on average without the coupling, and 0.03 below with it.", "The hull is built from a list of measured and predicted phases of these elements, in the same method. Most of those were relaxed by a learned potential and then loosely by DFT, which in a few left the potential's cell as it was.", "A label such as Na1 counts that element's sites, in the structure's order.", "Our list of phases has no other structure of this formula, so none was compared.", "Er is calculated as trivalent, with its 4f electrons held in the core, so their moment and levels are left out. Its PAW file is pslibrary's, regenerated with an added f projector that was set by agreement with VASP.", "Without spin–orbit coupling, the gap in r²SCAN of a compound of Pb, Bi or Po can be far wider than the real one, as it is in PbTe and Bi₂Te₃.", "With spin–orbit coupling a gap in r²SCAN is usually too narrow, so it needn't be nearer the real one than the gap without."], "structure": {"cell": {"a": 6.95, "b": 3.984, "c": 7.041, "beta": 109.04}, "sites": [["Na", "1a", 0, 0, 0], ["Na", "1e", 0.5, 0.5, 0], ["Er", "1f", 0, 0.5, 0.5], ["Bi", "1g", 0.5, 0, 0.5], ["S", "2m", 0.2346, 0, 0.7279], ["S", "2n", 0.2453, 0.5, 0.2654]], "relaxed_in": "r²SCAN", "before_relaxation": {"source": "a calculated one from the Alexandria database", "space_group": "P2/m", "cell": {"a": 6.985, "b": 4.007, "c": 7.108, "beta": 108.96}, "sites": [["Na", "1a", 0, 0, 0], ["Na", "1e", 0.5, 0.5, 0], ["Er", "1f", 0, 0.5, 0.5], ["Bi", "1g", 0.5, 0, 0.5], ["S", "2m", 0.2338, 0, 0.7264], ["S", "2n", 0.2456, 0.5, 0.2668]]}}, "values": {"formation_energy_eV_per_atom": -1.51, "energy_above_hull_meV_per_atom": 3, "band_gap_eV": 2.44, "gap_is_direct": false, "least_direct_gap_eV": 2.58, "density_g_per_cm3": 4.96, "volume_Å3_per_atom": 23.04, "magnetic_order_without_4f_moments": "none", "formation_energy_with_spin_orbit_eV_per_atom": -1.464, "band_gap_with_spin_orbit_eV": 1.93, "least_direct_gap_with_spin_orbit_eV": 2.03, "dimensions_of_bonding": 3, "is_polar": false, "nearest_neighbours_Å": {"Er–S": 2.73, "Bi–S": 2.81, "Na–S": 2.88}, "neighbours": {"Na1": "6 S (4 at 2.88 and 2 at 2.89 Å) [NaS₆ octahedron, angles 85 to 95°]", "Na2": "6 S at 2.96 Å [NaS₆ octahedron, angles 85 to 95°]", "Er": "6 S (2 at 2.73 and 4 at 2.74 Å) [ErS₆ octahedron, angles 87 to 93°]", "Bi": "6 S (2 at 2.81 and 4 at 2.82 Å) [BiS₆ octahedron, angles 86 to 94°]", "S1": "2 Er at 2.74 Å, 1 Bi at 2.81 Å and 3 Na (1 at 2.89 and 2 at 2.96 Å)", "S2": "1 Er at 2.73 Å, 2 Bi at 2.82 Å and 3 Na (2 at 2.88 and 1 at 2.96 Å)"}, "shortest_distances_of_other_pairs_Å": {"Na–Na": 3.98, "Er–Er": 3.98, "Bi–Bi": 3.98}, "lowest_mixture_of_other_formulas": [{"formula": "NaBiS2", "space_group": "R-3m", "share_of_atoms": 0.5, "formation_energy_eV_per_atom": -0.878, "structure_is_from": "the Materials Project"}, {"formula": "NaErS2", "space_group": "R-3m", "share_of_atoms": 0.5, "formation_energy_eV_per_atom": -2.147, "structure_is_from": "the Materials Project"}], "energy_above_that_mixture_meV_per_atom": 3}, "notes_on_the_results": {"notes": ["Through its 6 S, Na1 shares edges with 6 Na, 4 Er and 2 Bi, and corners with 6 Bi. Through its 6 S, Na2 shares edges with 6 Na, 2 Er and 4 Bi, and corners with 6 Er. Through its 6 S, Er shares edges with 6 Na, 2 Er and 4 Bi, and corners with 6 Na. Through its 6 S, Bi shares edges with 6 Na, 4 Er and 2 Bi, and corners with 6 Na.", "The formation energy is relative to bcc Na, hcp Er (with weak ferromagnetic 5d moments in r²SCAN; another order or stacking of that metal may lie slightly lower), rhombohedral Bi and orthorhombic S₈.", "Formation energies here have false steps from one lanthanide to the next. The energy above the hull mostly cancels these steps. These calculations overstate the lanthanides' contraction. In our r²SCAN tests against measured cells, insulators' volumes were typically 2% too large with Pr or Nd and 1 to 2% too small with Dy to Tm, against 0.5% too large with Y, La or Lu.", "No moments survive from a start with parallel spins.", "The band gap is indirect, from the zone-boundary point k = (0, 0.5, 0) to the zone-boundary point k = (0, 0, 0.5). The least direct gap lies at the zone-boundary point k = (0.5, 0, 0). Here k is in the reciprocal axes of the conventional cell.", "The earlier builds can't add it with PAW files that hold 4f electrons in the core. The two runs' gaps are 1.93 eV with the coupling and 2.44 eV without it, and the gap that is given adds that change to the ground state's own."]}, "run_times": {"relaxation_and_ground_state": ["The learned potential PET-OMat, first guess at the structure, which DFT may not use (8 atoms): 8 s on 4 vCPUs (AMD EPYC).", "Our DFT code, r²SCAN single point, 2 runs (8 atoms): 14 s (224 k-points) and 16 s (54 k-points, spin-polarised) on 4 vCPUs (Intel Xeon).", "Our DFT code, r²SCAN relaxation (8 atoms, 54 k-points, 6 steps): 23 s on 4 vCPUs (Intel Xeon).", "Our DFT code, r²SCAN single point with band energies, 2 runs (8 atoms, 54 k-points): 15 s (bands at 125 k-points) and 20 s (bands at 55 k-points) on 4 vCPUs (Intel Xeon).", "Our DFT code, r²SCAN single point with band energies (8 atoms, 32 k-points, bands at 12 k-points): 11 s on 4 vCPUs (Intel Xeon).", "Our DFT code, r²SCAN+SOC single point with band energies (8 atoms, 32 k-points, bands at 12 k-points, with a search for the band edges over many further k-points): 49 s on 4 vCPUs (Intel Xeon).", "Together these used 10 vCPU-minutes."]}}